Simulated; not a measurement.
{"formula": "Ag2HfBr6", "space_group": "R-3", "property": "refractive index and optical absorption", "method": {"name": "r²SCAN+rVV10 by independent particles, moved to HSE06's gap, without excitons, local fields, phonons or spin–orbit coupling", "program": "dft", "known_error": "In our tests on 54 crystals with direct gaps over 1.2 eV, it missed the refractive index measured below the gap by 3% on average, while Abbe numbers were about a quarter too high, and absorption near the edge was often only half the measured."}, "notes": ["The onsets share the error of HSE06's gap. In our tests on nine compounds of Cu with an early transition metal, HSE06 was usually too wide, by 0.3 eV on average, and in two such oxides of Ag it was within 0.25.", "Coordinates of k are in the reciprocal axes of the conventional cell.", "The remaining notes are on the crystal's structure and ground state.", "r²SCAN+rVV10 puts Cu's and Ag's filled d levels too high, so such a compound's gap is typically 1 to 2 eV too narrow, and can close.", "With spin–orbit coupling a gap in r²SCAN+rVV10 is usually too narrow, so it needn't be nearer the real one than the gap without."], "values": {"refractive_index_at_long_wavelengths": 2.12, "electronic_permittivity": 4.51, "refractive_index_at_589_nm": 2.22, "refractive_index_at_589_nm_by_polarisation": {"across c": 2.21, "along c": 2.22}, "birefringence_at_long_wavelengths": 0.005, "birefringence_at_589_nm": 0.011, "abbe_number": 15, "onset_of_direct_absorption_at_1_per_μm_eV": 3.75, "onset_above_band_gap_eV": 0.14, "onset_of_direct_absorption_at_10_per_μm_eV": 3.86, "direct_absorption_at_589_nm_per_μm": 0, "efficiency_of_an_ideal_solar_cell_0.5_μm_thick_by_direct_absorption_percent": 0.4}, "structure": {"cell": {"a": 6.863, "c": 18.431}, "sites": [["Ag", "6c", 0, 0, 0.1982], ["Hf", "3a", 0, 0, 0], ["Br", "18f", 0.0044, 0.375, 0.748]], "relaxed_in": "r²SCAN+rVV10", "starting_structure": "a calculated one from the Alexandria database"}, "ground_state": {"method": "r²SCAN+rVV10", "program": "dft", "energy_above_hull_meV_per_atom": 5, "magnetic_order": "none"}, "notes_on_the_results": {"notes": ["Every transition is moved up by 0.88 eV, which makes the least direct gap 3.74 eV, as in HSE06. The band gap in HSE06 is 3.61 eV, and without phonons nothing is absorbed between the two.", "The transition across r²SCAN+rVV10's least direct gap, at the zone-boundary point k = (0, 0.5, 1), is forbidden or nearly so: its Kane energy 2|p|²/m is under 0.01 eV. The first transition at that point whose mean Kane energy is 1 eV or more lies 0.22 eV higher.", "The polarisations' onsets lie close together: their spread, from where one reaches 1 per μm to where all do, is 0.01 eV.", "Up to 11 eV, the mean ε₂, smoothed by 0.1 eV, has peaks of 6.0 at 4.2 eV, 4.5 at 6.8 eV, 5.2 at 7.9 eV and 5.2 at 9.3 eV.", "Spin–orbit coupling, which is left out, narrows the band gap by 0.14 eV, but hardly changes the least direct one."]}, "run_times": {"this_property": ["HSE06 single point with band energies (9 atoms, 50 k-points, bands at 5 k-points): 28 s on 16 vCPUs (Intel Xeon).", "r²SCAN+rVV10 single point with independent-particle optics (9 atoms, 4×4×4 k-mesh, 103 bands, k·p interpolation between the k-points): 40 s on 4 vCPUs (Intel Xeon).", "r²SCAN+rVV10 single point with independent-particle optics (9 atoms, 4×4×4 k-mesh, 1 k-point for the optics, 25 empty bands): 17 s on 4 vCPUs (Intel Xeon).", "Together these used 11 vCPU-minutes."]}}